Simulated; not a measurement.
{"title": "The resistivity that dilute Cl adds to Mo", "method": "Plane-wave PAW DFT in our DFT code, at 570 eV with a Fermi–Dirac smearing of 0.1 eV. In a small cell of 64 sites, r²SCAN relaxed each defect from one or more shaken starts with no symmetry, and the lowest end was searched for lower electronic and magnetic states in each functional but LAK, which is run without spin, and only where r²SCAN finds no moment. A moment that gains under 0.01 eV is dropped. That form, and up to two within 0.2 eV of it, were then relaxed with their symmetry held in a large cell of 216 sites at the crystal's own lattice, which chose between them. The resistivity is that of a lone defect in the infinite metal, to all orders in the large cell's self-consistent potential (on 3×3×3 k-points), and is averaged over its equivalent sites and orientations. One at.% is one defect for each 100 of the crystal's atoms. PBEsol, RPBE and LAK take the same structure, scaled to their own volume of the crystal. It's the cold, dilute limit, with no phonons, clusters or Kondo effect, and with no spin–orbit coupling unless that is named.", "our tests": "In our r²SCAN tests on about ten symmetric defects in six good metals, a denser mesh or a smearing of 0.04 eV changed the resistivity by at most 2%, and a cell of half the size by at most 4% (or 5% for one very weak scatterer). On 28 impurities' places, about twice as many fresh starts of the same kinds found nothing lower by more than about 0.01 eV, but other kinds of start often did. The functionals' spread is no bound on the error. Every guest between the sites also had a separate search, which began with it in a host atom's place. That found a lower form for about one in twelve, all in compounds, and their records give that form or tell of it. About half of all the guests between the sites also had a wider search in VASP, which led to a form lower than ours for about 4% of them, so some of the rest probably have one too. Where H, B, C, N, O, F, P, S, Cl or Ar stands for a host atom, it was also searched from farther off that site. That found a lower form or pair at about one site in five, as their records say. Other guests had that search only in a few roomy hosts. About 600 of the searched sites also had a wider search in VASP, which led to a still lower form or pair at about 4% of them, so some of the rest probably have one too.", "lab check": "This method passed its lab check on elemental metals. The main method differed from the measured residual resistivities of 67 solutes and vacancies, in 12 elemental metals, by 30% on average, where our limit for passing is 35%. The 6 vacancies were off by a factor of 1.6 on average (5 too high), and the 12 solutes in cobalt by a factor of 1.6 on average (11 too low). The worst was a magnetic solute, too low by a factor of 4.9 in r²SCAN, but within a quarter in three other functionals. The main method differed from 6 less certain values, among them Ru's only two, by a factor of 2.3 on average. We found no measurement for Rh, Ir or a compound.", "host": {"formula": "Mo", "structure": "bcc", "space group": "Im-3m (229)", "a, b and c in r²SCAN, Å": [3.151, 3.151, 3.151]}, "defects": [{"defect": "Cl between the sites", "the added resistivity in the dilute limit, in µΩ·cm per at.%, as a mean over directions": {"r²SCAN": 12.3, "PBEsol": 11.4, "RPBE": 12.1, "LAK": 13.9}, "the methods' range, as % of their mean": 20, "that resistivity from the small cell, in r²SCAN": {"relaxed": 12.1}, "the relaxed defect, in r²SCAN": {"nearest atoms' distances from it, Å (and those of their sites in the perfect crystal)": ["4 Mo at 2.18 (1.76)"], "largest move of a host atom, Å": 0.42, "swelling of the crystal at a fixed number of sites, Å³, from the stress": 20.5, "Bader charge, e": -0.99}, "search": {"starts": 3, "of which ended in this form": 2, "next lowest ends, in r²SCAN": [{"eV higher, in the large cell": 0.08, "nearest atoms": {"Mo": 6}, "shortest distance, Å": 2.14}]}, "doubts": ["Some of these results are doubtful; see the notes after them."], "notes_on_the_results": {"doubts": ["Its r²SCAN energy of formation is about 0.4 eV lower than in the small cell, and so may not have converged."]}}, {"defect": "Cl on the Mo site", "the added resistivity in the dilute limit, in µΩ·cm per at.%, as a mean over directions": {"r²SCAN": 8.77, "PBEsol": 7.87, "RPBE": 8.46, "LAK": 10.2}, "the methods' range, as % of their mean": 26, "that resistivity from the small cell, in r²SCAN": {"relaxed": 8.66, "with the host's atoms left on their sites": 8.46}, "the relaxed defect, in r²SCAN": {"nearest atoms' distances from it, Å (and those of their sites in the perfect crystal)": ["4 Mo at 2.49 (2.49)", "1 Mo at 2.77 (2.69)", "4 Mo at 3.04 (3.02)"], "largest move of a host atom, Å": 0.09, "distance from the site's middle, Å": 0.47, "swelling of the crystal at a fixed number of sites, Å³, from the stress": 0.8, "Bader charge, e": -0.8}, "search": {"starts": 2, "of which ended in this form": 2}}], "where it sits": {"about": "Each place's energy over the lowest one's, in eV, with any host atom that it replaces returned to the crystal. Vibrations are left out, and this doesn't say how much dissolves.", "between the sites": {"r²SCAN": 2.88, "PBEsol": 3.02, "RPBE": 2.84}, "on the Mo site": {"r²SCAN": 0.0, "PBEsol": 0.0, "RPBE": 0.0}}, "series": ["The resistivity of Cl between the sites in conductors for wiring", "The resistivity of foreign atoms between the sites of Mo", "The resistivity of Cl in place of an atom in conductors for wiring", "The resistivity of foreign atoms on the Mo site of Mo"], "structures, in r²SCAN": {"crystal": {"primitive vectors, Å": [[-1.5755, 1.5755, 1.5755], [1.5755, -1.5755, 1.5755], [1.5755, 1.5755, -1.5755]], "atoms, Å": ["Mo 0 0 0"], "supercell, in primitive vectors": [[6, 0, 0], [0, 6, 0], [0, 0, 6]]}, "Cl between the sites": {"place in the crystal, Å": [1.576, 0.788, 0.0], "nearest atoms, from there": ["Cl 0 0 0", "Mo -1.964 -0.941 0", "Mo 0 0.941 -1.964", "Mo 1.964 -0.941 0", "Mo 0 0.941 1.964", "Mo 0 -2.367 1.603", "Mo -1.603 2.367 0", "Mo 1.603 2.367 0", "Mo 0 -2.367 -1.603", "Mo 3.189 0.807 -1.617", "Mo -3.189 0.807 -1.617", "Mo -3.189 0.807 1.617", "Mo -1.617 -0.807 3.189", "Mo 1.617 -0.807 3.189", "Mo 3.189 0.807 1.617", "Mo 1.617 -0.807 -3.189", "Mo -1.617 -0.807 -3.189", "Mo 0 3.955 -1.581", "Mo 0 3.955 1.581", "Mo -1.581 -3.955 0", "Mo 1.581 -3.955 0"]}, "Cl on the Mo site": {"place in the crystal, Å": [0.0, 0.0, 0.0], "nearest atoms, from there": ["Cl 0 0.465 0", "Mo 1.58 1.565 -1.58", "Mo -1.58 1.565 -1.58", "Mo -1.58 1.565 1.58", "Mo 1.58 1.565 1.58", "Mo -1.592 -1.583 1.592", "Mo 1.592 -1.583 1.592", "Mo 1.592 -1.583 -1.592", "Mo -1.592 -1.583 -1.592", "Mo 0 -3.136 0", "Mo 3.197 -0.032 0", "Mo -3.197 -0.032 0", "Mo 0 -0.032 3.197", "Mo 0 -0.032 -3.197", "Mo 0 3.24 0", "Mo -3.149 0.002 3.149", "Mo 3.149 0.002 3.149", "Mo 3.149 0.002 -3.149", "Mo -3.149 0.002 -3.149", "Mo 0 -3.153 3.148", "Mo 0 -3.153 -3.148", "Mo 3.148 -3.153 0", "Mo -3.148 -3.153 0", "Mo 0 3.149 -3.155", "Mo 3.155 3.149 0", "Mo -3.155 3.149 0", "Mo 0 3.149 3.155"]}}, "run_times": ["r²SCAN relaxation of the perfect crystal in our DFT code (1 atoms): 5 s on 8 vCPUs (AMD EPYC).", "r²SCAN relaxations from several starts, without symmetry, in our DFT code, 2 runs (64 to 65 atoms): 761 to 1,245 s each on 16 vCPUs (AMD EPYC).", "r²SCAN relaxation in our DFT code, 3 runs (216 to 217 atoms): 192 to 524 s each on 16 vCPUs (AMD EPYC).", "r²SCAN search for lower electronic states in our DFT code, 2 runs (64 to 65 atoms): 507 to 779 s each on 16 vCPUs (AMD EPYC).", "PBEsol stresses of the perfect crystal, for its volume, in our DFT code (1 atoms): 10 s on 8 vCPUs (AMD EPYC).", "PBEsol search for lower electronic states in our DFT code, 2 runs (64 to 65 atoms): 171 to 387 s each on 16 vCPUs (AMD EPYC).", "RPBE stresses of the perfect crystal, for its volume, in our DFT code (1 atoms): 6 s on 8 vCPUs (AMD EPYC).", "RPBE search for lower electronic states in our DFT code, 2 runs (64 to 65 atoms): 189 to 518 s each on 16 vCPUs (AMD EPYC).", "r²SCAN residual resistivity in our DFT code, in which at least one calculation stopped for want of memory, 2 runs: 293 to 313 s each on 16 vCPUs (AMD EPYC).", "r²SCAN residual resistivity in our DFT code, 2 runs (216 to 217 atoms): 26 to 27 s each on one H200.", "PBEsol residual resistivity in our DFT code, in which at least one calculation stopped for want of memory, 2 runs: 268 to 444 s each on 16 vCPUs (AMD EPYC).", "PBEsol residual resistivity in our DFT code, 2 runs (216 to 217 atoms): 21 to 22 s each on one H200.", "RPBE residual resistivity in our DFT code, in which at least one calculation stopped for want of memory, 2 runs: 264 to 309 s each on 16 vCPUs (AMD EPYC).", "RPBE residual resistivity in our DFT code, 2 runs (216 to 217 atoms): 21 to 24 s each on one H200.", "LAK stresses of the perfect crystal, for its volume, in our DFT code (1 atoms): 7 s on 8 vCPUs (AMD EPYC).", "LAK residual resistivity in our DFT code, in which at least one calculation stopped for want of memory: 374 s on 16 vCPUs (AMD EPYC).", "LAK residual resistivity in our DFT code (217 atoms): 27 s on one H200.", "r²SCAN residual resistivity in our DFT code, 3 runs (64 to 65 atoms): 60 to 86 s each on 16 vCPUs (AMD EPYC).", "r²SCAN single point on the perfect supercell in our DFT code, 2 runs (64 to 216 atoms): 11 to 47 s each on 16 vCPUs (AMD EPYC).", "PBEsol single point on the perfect supercell in our DFT code (216 atoms): 40 s on 16 vCPUs (AMD EPYC).", "RPBE single point on the perfect supercell in our DFT code (216 atoms): 51 s on 16 vCPUs (AMD EPYC).", "r²SCAN stresses of the perfect crystal, for its volume, in our DFT code (1 atoms): 6 s on 8 vCPUs (AMD EPYC).", "LAK residual resistivity in our DFT code (216 atoms): 490 s on 16 vCPUs (AMD EPYC)."]}